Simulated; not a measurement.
{"series": "Capture at the levels of Sc_Al–v_Al in wurtzite AlN", "what_changes": "the charge", "about": "These values are gathered from the members' own records, and the series may have further members that aren't given here. A pair of members is compared in the methods that have both. The methods disagree on it if two put it in opposite orders, each by more than any stated margin, and it's otherwise too close to tell if one is within that margin. Signs are counted likewise. A percentage is null where the mean size is within the margin. Agreement between methods doesn't show that they're right.", "quantities": [{"quantity": "the level above the valence band, in eV", "methods_and_checks": ["DFT, in supercells of 120 to 224 sites, with the screened hybrid HSE06, r²SCAN with 1/ε∞ of exact exchange (DD-r²SCAN), the middle-range hybrid HISS and plain r²SCAN. Each has its own band edges and its own curves, along the line between the two charges' minima. A small v is a vacancy. HSE06's levels passed their lab check, missing 55 measured ones, mostly in Si, Ge and GaN, by 0.13 eV on average (10% of the gap), while HISS's and r²SCAN's failed it. HSE06's differences within a host missed by 0.14 eV, nearly their own mean size, its only three in oxides were about 0.4 eV too shallow, and no gate oxide or silicon nitride was checked."], "members": [{"member": "(+1/0)", "note": "Its own record has further notes.", "HSE06": 0.95, "DD-r²SCAN": 1.58, "HISS": 1.6, "r²SCAN": 0.29}, {"member": "(0/-1)", "note": "Its own record has further notes.", "DD-r²SCAN": 2.3, "HISS": 2.23, "r²SCAN": 1.29}, {"member": "(-1/-2)", "note": "Its own record has further notes.", "HSE06": 2.39, "DD-r²SCAN": 2.96, "HISS": 2.9, "r²SCAN": 1.91}, {"member": "(-2/-3)", "note": "Its own record has further notes.", "HSE06": 2.75, "DD-r²SCAN": 3.33, "HISS": 3.27, "r²SCAN": 2.27}]}, {"quantity": "the mean of the two charges' relaxation energies, in eV", "methods_and_checks": ["DFT, in supercells of 120 to 224 sites, with the screened hybrid HSE06, r²SCAN with 1/ε∞ of exact exchange (DD-r²SCAN), the middle-range hybrid HISS and plain r²SCAN. Each has its own band edges and its own curves, along the line between the two charges' minima. A small v is a vacancy. These missed their lab check: 20 in HSE06, mostly in GaN, were too large by 0.17 eV on average (53% of their mean), as an offset and not a factor, though changes within a host were good to 28%."], "members": [{"member": "(+1/0)", "note": "Its own record has further notes. In DD-r²SCAN and HISS Sc_Al–v_Al(0) changes its electronic state on the way to the conduction band, probably as its remaining hole hops to the carrier's atom.", "HSE06": 0.48, "DD-r²SCAN": 0.61, "HISS": 0.7, "r²SCAN": 0.4}, {"member": "(0/-1)", "note": "Its own record has further notes.", "HSE06": 0.66, "DD-r²SCAN": 0.77, "HISS": 0.85, "r²SCAN": 0.54}, {"member": "(-1/-2)", "note": "Its own record has further notes.", "HSE06": 0.71, "DD-r²SCAN": 0.84, "HISS": 0.9, "r²SCAN": 0.56}, {"member": "(-2/-3)", "note": "Its own record has further notes.", "HSE06": 0.78, "DD-r²SCAN": 0.88, "HISS": 0.93, "r²SCAN": 0.62}], "agreement": {"margin": 0.03, "all methods": {"on_each_member's_sign": {"agree": 4, "disagree": 0}, "on_each_pair's_order": {"agree": 4, "disagree": 0}}, "DD-r²SCAN against HSE06": {"on_each_member's_sign": {"agree": 4, "disagree": 0}, "on_each_pair's_order": {"agree": 6, "disagree": 0}, "mean_difference": 0.117, "mean_absolute_difference_as_percent_of_the_mean_size": 17.9, "mean_absolute_difference_in_changes_between_members_as_percent_of_their_mean_size": 11.6}, "HISS against HSE06": {"on_each_member's_sign": {"agree": 4, "disagree": 0}, "on_each_pair's_order": {"agree": 5, "disagree": 0}, "mean_difference": 0.188, "mean_absolute_difference_as_percent_of_the_mean_size": 28.5, "mean_absolute_difference_in_changes_between_members_as_percent_of_their_mean_size": 22.1}, "r²SCAN against HSE06": {"on_each_member's_sign": {"agree": 4, "disagree": 0}, "on_each_pair's_order": {"agree": 5, "disagree": 0}, "mean_difference": -0.127, "mean_absolute_difference_as_percent_of_the_mean_size": 19.4, "mean_absolute_difference_in_changes_between_members_as_percent_of_their_mean_size": 28.4}}}, {"quantity": "the classical barrier to capturing an electron, in eV, where the level is in the gap and the curves give one under 2.5", "methods_and_checks": ["DFT, in supercells of 120 to 224 sites, with the screened hybrid HSE06, r²SCAN with 1/ε∞ of exact exchange (DD-r²SCAN), the middle-range hybrid HISS and plain r²SCAN. Each has its own band edges and its own curves, along the line between the two charges' minima. A small v is a vacancy. These missed their lab check: half of 16 in HSE06 were 0.12 to 2.3 eV where the measured activation energy is under 0.09, so a high one doesn't show that the real capture is slow."], "members": [{"member": "(+1/0)", "note": "Its own record has further notes. HSE06's is over 2.5."}, {"member": "(0/-1)", "note": "Its own record has further notes. HSE06's is over 2.5."}, {"member": "(-1/-2)", "note": "Its own record has further notes. HSE06's is 2.0 to over 2.5, by where the extension begins. DD-r²SCAN's and HISS's rest on an extended curve. In HSE06 the range of the electron's barrier includes an extension from a point at which two orbitals seem to mix, which tends to be too high."}, {"member": "(-2/-3)", "note": "Its own record has further notes."}]}, {"quantity": "the classical barrier to capturing a hole, in eV, where the level is in the gap and the curves give one under 2.5", "methods_and_checks": ["DFT, in supercells of 120 to 224 sites, with the screened hybrid HSE06, r²SCAN with 1/ε∞ of exact exchange (DD-r²SCAN), the middle-range hybrid HISS and plain r²SCAN. Each has its own band edges and its own curves, along the line between the two charges' minima. A small v is a vacancy. These missed their lab check: half of 16 in HSE06 were 0.12 to 2.3 eV where the measured activation energy is under 0.09, so a high one doesn't show that the real capture is slow."], "members": [{"member": "(+1/0)", "note": "Its own record has further notes.", "HSE06": 0.09, "r²SCAN": 0.01}, {"member": "(0/-1)", "note": "Its own record has further notes. HISS's rests on an extended curve."}, {"member": "(-1/-2)", "note": "Its own record has further notes. HSE06's, DD-r²SCAN's, HISS's and r²SCAN's rest on an extended curve."}, {"member": "(-2/-3)", "note": "Its own record has further notes. HSE06's is 1.5 to over 2.5, by where the extension begins. HISS's rests on an extended curve. In HSE06 the range of the hole's barrier includes an extension from a point at which two orbitals seem to mix, which tends to be too high."}]}]}